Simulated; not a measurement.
{"formula": "Sc2SeS2", "space_group": "Immm", "property": "point defect", "of": {"defect": "S on Se's site"}, "method": {"name": "HSE06 supercell at one k-point, with the atoms held where r²SCAN left them after a search in PBEsol, and corrected for its size", "program": "VASP 6.6.1, with our DFT code for the band gap and the permittivities, and pydefect 0.10.1 for the correction", "known_error": "This sort of defect wasn't checked systematically, but donors' levels deeper than 0.1 eV were 0.3 eV from measured ones on average, and anion vacancies' 0.5 eV."}, "notes": ["Charges from +2 to −2 were calculated, in a supercell of 50 atoms whose images lie 10.9 Å apart. There, at one mean-value k-point, away from Γ, VASP relaxed 16 defect structures with PBEsol, and then, with r²SCAN, the best at each charge that the defect held. A relaxation stops, often at its first step in the second functional, once it is predicted to gain under 4 meV more in the first or 8 meV in the second, and that gain is counted. One that runs out of steps may have up to 50 meV left. The size correction (after Kumagai and Oba) uses a static permittivity of 15 to 22 by axis.", "An electron that might trap itself beside it wasn't sought. Only the nearest neighbours are listed, so longer bonds may be left out.", "The remaining notes are on the crystal's structure and ground state.", "The gap in r²SCAN is typically 20 to 30% too narrow, by our tests."], "structure": {"cell": {"a": 3.765, "b": 5.112, "c": 11.86}, "sites": [["Sc", "4i", 0, 0, 0.1631], ["Se", "2b", 0, 0.5, 0.5], ["S", "4j", 0.5, 0, 0.3098]], "relaxed_in": "r²SCAN", "starting_structure": "a calculated one, made by putting other elements into a structure from the Materials Project or the Crystallography Open Database and relaxing it with the learned potential PET-OMat"}, "values": {"host_band_gap_eV": 2.13, "stable_charges": [0], "transition_levels": []}, "ground_state": {"method": "r²SCAN", "program": "our DFT code", "energy_above_hull_meV_per_atom": 13, "magnetic_order": "none"}, "notes_on_the_results": {"notes": ["VASP then ran HSE06 on two of the defect's structures and on the perfect cell, with the atoms held. Those are the states that were stable in r²SCAN or might become so, and the hybrid hasn't tested any other charge. The valence-band top is the perfect cell's highest level, moved by r²SCAN's step from its k-point to the true top, and the gap of 2.1 eV is HSE06's by our DFT code.", "The defect is neutral at every Fermi level, with no level found in the gap. No positive state was found to be stable in the gap. No negative state was found to be stable in the gap (though the crossing (0/−1) lies only 0.30 eV inside the conduction band).", "Counting from the valence-band top, the study from r²SCAN's energies, in the same gap, has no level in the gap.", "At a charge of 0, it has 4 Sc at 2.63 Å, where Se had 4 Sc at 2.70 Å."]}, "run_times": {"this_property": ["Our DFT code, r²SCAN single point (5 atoms, 72 k-points): 5 s on 4 vCPUs (AMD EPYC).", "Our DFT code, HSE06 single point with band energies (5 atoms, 72 k-points, bands at 3 k-points): 80 s on 16 vCPUs (AMD EPYC).", "Our DFT code, r²SCAN single point with band energies (5 atoms, 243 k-points, bands at 4 k-points): 9 s on 4 vCPUs (AMD EPYC).", "Our DFT code, r²SCAN DFPT Γ-point phonons, permittivity and Born charges with their ground state (5 atoms, 144 k-points, further k-points of its own for the field's response): 17 s on 16 vCPUs (AMD EPYC).", "pydefect, finite-size charge corrections, 21 runs: 2 to 4 s each on 4 vCPUs, summing to 57 s.", "Its runs, timed or not, include those on the perfect crystal, and the semilocal search for the defect's structures."]}}